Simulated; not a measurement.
{"formula": "BaScHO2", "space_group": "P3_221", "property": "electric field gradients and quadrupole couplings", "method": {"name": "r²SCAN", "program": "dft", "known_error": "In our tests on 74 crystals, 83 quadrupole couplings of various elements lay typically 10% from the measured ones, and within 25% four times in five, though small ones can be far off."}, "notes": ["The gradients are for atoms at rest. Vzz is the tensor's principal value of largest size. A coupling is the size of eQVzz/h, for the isotope's tabulated quadrupole moment Q (Stone, IAEA, INDC(NDS)-0833, 2021).", "Our tests had no ²H. Where water or a CH₃, NH₃ or NH₄ group turns, a measured coupling is an average, and can be far smaller.", "The remaining notes are on the crystal's structure and ground state.", "The gap in r²SCAN is typically 20 to 30% too narrow, by our tests."], "caution": "Some of these results are doubtful; see the notes after them.", "values": {"sites": {"Ba": {"Vzz_1e21_V_per_m2": -5.22, "asymmetry": 0.48, "isotope": "137Ba", "quadrupole_coupling_size_MHz": 29.8, "highest_NQR_line_MHz": 15.5}, "Sc": {"Vzz_1e21_V_per_m2": -4.27, "asymmetry": 0.42, "Vzz_axis": "towards a neighbouring O", "isotope": "45Sc", "quadrupole_coupling_size_MHz": 22.7, "highest_NQR_line_MHz": 4.79}, "O": {"Vzz_1e21_V_per_m2": -1.51, "asymmetry": 0.93, "isotope": "17O", "quadrupole_coupling_size_MHz": 0.932, "highest_NQR_line_MHz": 0.249}, "H": {"Vzz_1e21_V_per_m2": 0.35, "asymmetry": 0.05, "isotope": "2H", "quadrupole_coupling_size_MHz": 0.024, "highest_NQR_line_MHz": 0.018}}}, "structure": {"cell": {"a": 5.896, "c": 7.174}, "sites": [["Ba", "3a", 0.3383, 0, "2/3"], ["Sc", "3b", 0.3628, 0, "1/6"], ["O", "6c", 0.1479, 0.6557, 0.0181], ["H", "3a", 0.8569, 0, "2/3"]], "relaxed_in": "r²SCAN", "starting_structure": "a calculated one from the Open Quantum Materials Database"}, "ground_state": {"method": "r²SCAN", "program": "dft", "energy_above_hull_meV_per_atom": 0, "magnetic_order": "none"}, "notes_on_the_results": {"notes": ["Where the asymmetry is near 1, Vzz's sign and axis say little."]}, "run_times": {"this_property": ["r²SCAN single point with electric field gradients (15 atoms, 243 k-points): 17 s on 4 vCPUs (Intel Xeon)."]}}